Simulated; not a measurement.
{"series": "Y in elemental metals, on the host's site", "what_changes": "the host", "about": "These values are gathered from the members' own records, and the series may have further members that aren't given here. A pair of members is compared in the methods that have both. The methods disagree on it if two put it in opposite orders, each by more than any stated margin, and it's otherwise too close to tell if one is within that margin. Signs are counted likewise. A percentage is null where the mean size is within the margin. Agreement between methods doesn't show that they're right.", "quantities": [{"quantity": "the solution energy from the guest's element, with the replaced atom going to its own pure element, in eV", "methods_and_checks": [{"for": ["Al", "Cu", "Zr", "Nb", "Mo", "Ru", "Rh", "Hf", "Ta", "W", "β-W", "Re", "Os", "Ir", "Au"], "about": "Calculated in the DFT code at 0 K, at r²SCAN's structures, which began from a learned potential's search. The other methods are single points. These solution energies haven't been checked against measurements."}, {"for": ["V", "Co", "fcc Co", "Ni", "Pd", "Pt"], "about": "The other methods are single points. These solution energies haven't been checked against measurements."}], "members": [{"member": "Al", "r²SCAN": -0.23, "PBEsol": -0.45, "RPBE": -0.31, "optB86b-vdW": -0.48}, {"member": "V"}, {"member": "Co"}, {"member": "fcc Co"}, {"member": "Ni"}, {"member": "Cu", "r²SCAN": 0.86, "PBEsol": 0.8, "RPBE": 0.58, "optB86b-vdW": 0.57}, {"member": "Zr", "r²SCAN": 0.27, "PBEsol": 0.25, "RPBE": 0.28, "optB86b-vdW": 0.24}, {"member": "Nb", "r²SCAN": 1.56, "PBEsol": 1.5, "RPBE": 1.51, "optB86b-vdW": 1.44}, {"member": "Mo", "r²SCAN": 1.6, "PBEsol": 1.39, "RPBE": 1.52, "optB86b-vdW": 1.3}, {"member": "Ru", "r²SCAN": 1.31, "PBEsol": 1.4, "RPBE": 1.3, "optB86b-vdW": 1.2}, {"member": "Rh", "r²SCAN": -1.05, "PBEsol": -0.74, "RPBE": -0.91, "optB86b-vdW": -1.0}, {"member": "Pd"}, {"member": "Hf", "r²SCAN": 0.48, "PBEsol": 0.4, "RPBE": 0.43, "optB86b-vdW": 0.38}, {"member": "Ta", "note": "Its own record lists a doubt.", "r²SCAN": 2.07, "PBEsol": 1.93, "RPBE": 1.95, "optB86b-vdW": 1.86}, {"member": "W", "r²SCAN": 2.33, "PBEsol": 1.89, "RPBE": 2.13, "optB86b-vdW": 1.78}, {"member": "β-W", "r²SCAN": 2.55, "PBEsol": 2.32, "RPBE": 2.4, "optB86b-vdW": 2.21}, {"member": "Re", "note": "Its own record lists a doubt.", "r²SCAN": 2.89, "PBEsol": 2.83, "RPBE": 2.83, "optB86b-vdW": 2.65}, {"member": "Os", "r²SCAN": 2.11, "PBEsol": 2.11, "RPBE": 2.07, "optB86b-vdW": 1.83}, {"member": "Ir", "r²SCAN": -0.68, "PBEsol": -0.57, "RPBE": -0.6, "optB86b-vdW": -0.8}, {"member": "Pt"}, {"member": "Au", "r²SCAN": -2.61, "PBEsol": -2.65, "RPBE": -2.43, "optB86b-vdW": -2.68}]}, {"quantity": "the migration barrier of the guest and a vacancy as a pair, along the easiest direction, in eV", "methods_and_checks": [{"for": ["Al", "Cu", "Zr", "Nb", "Mo", "Ru", "Rh", "Hf", "Ta", "W", "β-W", "Re", "Os", "Ir", "Au"], "about": "Calculated in the DFT code at 0 K, at r²SCAN's structures, which began from a learned potential's search. The other methods are single points. In metals, solutes' activation energies by vacancies were on average 6% off the measured ones, and their differences 74%. That misses our mark for the differences."}, {"for": ["V", "Co", "fcc Co", "Ni", "Pd", "Pt"], "about": "The other methods are single points. In metals, solutes' activation energies by vacancies were on average 6% off the measured ones, and their differences 74%. That misses our mark for the differences."}], "members": [{"member": "Al", "r²SCAN": 0.64, "PBEsol": 0.48, "RPBE": 0.48, "optB86b-vdW": 0.41}, {"member": "V"}, {"member": "Co"}, {"member": "fcc Co"}, {"member": "Ni"}, {"member": "Cu", "r²SCAN": 0.88, "PBEsol": 0.88, "RPBE": 0.69, "optB86b-vdW": 0.77}, {"member": "Zr", "r²SCAN": 0.76, "PBEsol": 0.6, "RPBE": 0.68, "optB86b-vdW": 0.61}, {"member": "Nb", "r²SCAN": 0.97, "PBEsol": 0.98, "RPBE": 0.89, "optB86b-vdW": 0.95}, {"member": "Mo", "r²SCAN": 1.71, "PBEsol": 1.58, "RPBE": 1.54, "optB86b-vdW": 1.52}, {"member": "Ru", "r²SCAN": 2.36, "PBEsol": 2.44, "RPBE": 2.16, "optB86b-vdW": 2.31}, {"member": "Rh", "r²SCAN": 1.8, "PBEsol": 1.98, "RPBE": 1.65, "optB86b-vdW": 1.81}, {"member": "Pd"}, {"member": "Hf", "r²SCAN": 1.1, "PBEsol": 0.97, "RPBE": 1.0, "optB86b-vdW": 0.98}, {"member": "Ta", "note": "Its own record lists a doubt.", "r²SCAN": 1.04, "PBEsol": 1.07, "RPBE": 0.94, "optB86b-vdW": 1.03}, {"member": "W", "r²SCAN": 2.12, "PBEsol": 1.98, "RPBE": 1.89, "optB86b-vdW": 1.93}, {"member": "β-W", "r²SCAN": 4.27, "PBEsol": 4.13, "RPBE": 4.08, "optB86b-vdW": 4.08}, {"member": "Re", "note": "Its own record lists a doubt.", "r²SCAN": 2.04, "PBEsol": 2.14, "RPBE": 1.94, "optB86b-vdW": 2.03}, {"member": "Os", "r²SCAN": 3.1, "PBEsol": 3.14, "RPBE": 2.88, "optB86b-vdW": 2.97}, {"member": "Ir", "r²SCAN": 2.49, "PBEsol": 2.62, "RPBE": 2.3, "optB86b-vdW": 2.41}, {"member": "Pt"}, {"member": "Au", "r²SCAN": 0.56, "PBEsol": 0.6, "RPBE": 0.58, "optB86b-vdW": 0.63}]}, {"quantity": "the activation energy with equilibrium vacancies, in eV", "methods_and_checks": [{"for": ["Al", "Cu", "Zr", "Nb", "Mo", "Ru", "Rh", "Hf", "Ta", "W", "β-W", "Re", "Os", "Ir", "Au"], "about": "Calculated in the DFT code at 0 K, at r²SCAN's structures, which began from a learned potential's search. The other methods are single points. In metals, solutes' activation energies by vacancies were on average 6% off the measured ones, and their differences 74%. That misses our mark for the differences."}, {"for": ["V", "Co", "fcc Co", "Ni", "Pd", "Pt"], "about": "The other methods are single points. In metals, solutes' activation energies by vacancies were on average 6% off the measured ones, and their differences 74%. That misses our mark for the differences."}], "members": [{"member": "Al", "r²SCAN": 1.15, "PBEsol": 1.05, "RPBE": 0.88, "optB86b-vdW": 0.83}, {"member": "V"}, {"member": "Co"}, {"member": "fcc Co"}, {"member": "Ni"}, {"member": "Cu", "r²SCAN": 1.29, "PBEsol": 1.4, "RPBE": 1.08, "optB86b-vdW": 1.26}, {"member": "Zr", "r²SCAN": 2.89, "PBEsol": 2.62, "RPBE": 2.59, "optB86b-vdW": 2.63}, {"member": "Nb", "r²SCAN": 2.74, "PBEsol": 2.85, "RPBE": 2.57, "optB86b-vdW": 2.79}, {"member": "Mo", "r²SCAN": 4.18, "PBEsol": 4.01, "RPBE": 3.74, "optB86b-vdW": 3.87}, {"member": "Ru", "r²SCAN": 4.25, "PBEsol": 4.53, "RPBE": 3.93, "optB86b-vdW": 4.34}, {"member": "Rh", "r²SCAN": 3.14, "PBEsol": 3.59, "RPBE": 2.91, "optB86b-vdW": 3.34}, {"member": "Pd"}, {"member": "Hf", "r²SCAN": 3.41, "PBEsol": 3.15, "RPBE": 3.06, "optB86b-vdW": 3.13}, {"member": "Ta", "note": "Its own record lists a doubt.", "r²SCAN": 3.08, "PBEsol": 3.24, "RPBE": 2.86, "optB86b-vdW": 3.15}, {"member": "W", "r²SCAN": 5.07, "PBEsol": 4.86, "RPBE": 4.55, "optB86b-vdW": 4.7}, {"member": "β-W", "r²SCAN": 5.94, "PBEsol": 5.84, "RPBE": 5.57, "optB86b-vdW": 5.7}, {"member": "Re", "note": "Its own record lists a doubt.", "r²SCAN": 3.97, "PBEsol": 4.32, "RPBE": 3.83, "optB86b-vdW": 4.14}, {"member": "Os", "r²SCAN": 5.39, "PBEsol": 5.66, "RPBE": 5.04, "optB86b-vdW": 5.38}, {"member": "Ir", "r²SCAN": 3.69, "PBEsol": 4.08, "RPBE": 3.37, "optB86b-vdW": 3.78}, {"member": "Pt"}, {"member": "Au", "r²SCAN": 0.95, "PBEsol": 1.24, "RPBE": 0.84, "optB86b-vdW": 1.22}]}, {"quantity": "the binding energy of the lowest pair of the guest and a vacancy, positive where they attract, in eV", "methods_and_checks": [{"for": ["Al", "Cu", "Zr", "Nb", "Mo", "Ru", "Rh", "Hf", "Ta", "W", "β-W", "Re", "Os", "Ir", "Au"], "about": "Calculated in the DFT code at 0 K, at r²SCAN's structures, which began from a learned potential's search. The other methods are single points. In metals, solutes' activation energies by vacancies were on average 6% off the measured ones, and their differences 74%. That misses our mark for the differences."}, {"for": ["V", "Co", "fcc Co", "Ni", "Pd", "Pt"], "about": "The other methods are single points. In metals, solutes' activation energies by vacancies were on average 6% off the measured ones, and their differences 74%. That misses our mark for the differences."}], "members": [{"member": "Al", "r²SCAN": 0.22, "PBEsol": 0.12, "RPBE": 0.14, "optB86b-vdW": 0.11}, {"member": "V"}, {"member": "Co"}, {"member": "fcc Co"}, {"member": "Ni"}, {"member": "Cu", "r²SCAN": 0.75, "PBEsol": 0.73, "RPBE": 0.58}, {"member": "Zr", "r²SCAN": 0.16, "PBEsol": 0.16, "RPBE": 0.14, "optB86b-vdW": 0.15}, {"member": "Nb", "r²SCAN": 1.02, "PBEsol": 1.0, "RPBE": 0.93, "optB86b-vdW": 0.96}, {"member": "Mo", "PBEsol": 0.55, "RPBE": 0.6, "optB86b-vdW": 0.54}, {"member": "Ru", "r²SCAN": 0.93, "PBEsol": 0.95, "RPBE": 0.88, "optB86b-vdW": 0.9}, {"member": "Rh", "r²SCAN": 0.5, "PBEsol": 0.56, "RPBE": 0.5, "optB86b-vdW": 0.51}, {"member": "Pd"}, {"member": "Hf", "r²SCAN": 0.21, "PBEsol": 0.18, "RPBE": 0.18, "optB86b-vdW": 0.17}, {"member": "Ta", "note": "Its own record lists a doubt.", "r²SCAN": 1.13, "PBEsol": 1.11, "RPBE": 1.03, "optB86b-vdW": 1.07}, {"member": "W", "PBEsol": 0.54, "RPBE": 0.59, "optB86b-vdW": 0.51}, {"member": "β-W", "r²SCAN": 2.1, "PBEsol": 2.05, "RPBE": 1.98, "optB86b-vdW": 1.99}, {"member": "Re", "note": "Its own record lists a doubt.", "r²SCAN": 1.31, "PBEsol": 1.32, "RPBE": 1.24, "optB86b-vdW": 1.23}, {"member": "Os", "r²SCAN": 0.98, "PBEsol": 0.96, "RPBE": 0.92, "optB86b-vdW": 0.9}, {"member": "Ir", "r²SCAN": 0.46, "PBEsol": 0.38, "RPBE": 0.41, "optB86b-vdW": 0.39}, {"member": "Pt"}, {"member": "Au", "r²SCAN": 0.03, "PBEsol": 0.02, "RPBE": 0.03, "optB86b-vdW": 0.02}]}]}